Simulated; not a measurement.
{"film": "amorphous In–Ga–Zn oxide (In:Ga:Zn = 3:1:1)", "defect": "an oxygen vacancy", "method": "Plane-wave PAW DFT in VASP 6.6.1, with the potentials In_d, Ga_d_GW, Zn, O and H, at 450 eV, in a periodic amorphous cell of about 72 metal atoms, made self-consistent at the one k-point (¼, ¼, ¼). Each run begins with a rough one in PBEsol, which in a charged cell gives a BRMIX warning, as it starts from neutral atoms. Every run is a single point at a structure that r²SCAN relaxed in our DFT code, in a cell that a learned potential had quenched. A defect's structure is a minimum from a search about one site. It needn't be the lowest there, nor its charge the stable one. The cell has one defect for about 100 O, and a uniform background cancels any charge. Its O are matched to the perfect film's by the least movement, which also names any vacant site, and a distance from the defect is from the nearest of that site and its H. r²SCAN and LAK are meta-GGAs, and HSE06 is a screened hybrid. A shift is a core electron's binding energy, as XPS sees it, less its element's mean in the perfect cell. An initial-state shift has no hole, and is that of the depth of r²SCAN's 1s level, for the metals too. A shift with the hole comes from the cost in total energy of taking an electron from one atom's O 1s, In 3d, Ga 2p or Zn 2p shell and out of the cell, while the valence electrons relax, without spin, and the atoms and the other core electrons are held. That cost less the 1s level's depth is set against its mean over eight O, or two atoms of that metal, drawn at random from the perfect cell, and the difference is added to the initial-state shift. A defect's cell is aligned with the perfect one on the levels of the half of the atoms that lie furthest from the defect. The atoms described are any hydroxyl's O, the nearest metal to any H on metal and, where electrons are trapped, the nearby metal or pair of metals whose spheres gain most s electrons in r²SCAN. Beside an H, those must also match the metals that hold the electrons in our DFT code. If that leaves no O or no metal, the most changed one is added, which is that within 4 Å whose 1s level the defect moves most, up or down. In, Ga and Zn count as bonded to O within 2.65, 2.35 and 2.5 Å, and to H within 2.45, 2.2 and 2.25, and H to O within 1.3.", "film's_making": "The film is modelled by 8 cubic, periodic and stoichiometric cells of 168 atoms, with no surface and no hydrogen of their own. A learned potential cooled each from a melt, at 10 K/ps from 1,900 to 700 K, at no pressure. r²SCAN relaxed the cells to zero pressure, though a cube keeps a shear stress of about 1 GPa, and aged them: it put a vacancy (neutral, and +2) or a proton at each O, or a hydride beside each metal atom, relaxed, undid that and relaxed again, and kept any form that was over 0.04 eV lower with no O–O or metal–metal bond. A wider search can still find lower ones. A sputtered or ALD film isn't made so, and its structure may differ.", "known_errors": "An initial-state shift can have the wrong sign beside a defect: in our first 450 or so defects, r²SCAN's hole added 0.4 to 1.0 eV at a hydroxyl, and took 0.3 to 1.0 eV from a metal with trapped electrons, 0.2 ± 0.1 from a hydride's metal and 0.1 ± 0.2 from an O beside a vacancy. Beside a charged defect that was alone, with no free carriers, the shifts would be roughly 0.2 eV higher for each positive charge and lower for each negative one, which can be 100% of them, and that isn't added. The few drawn atoms leave the zero of the shifts with a hole unsure by about 0.04 eV, or 8% of a shift of 0.5 eV. In five defects' cells, a cutoff of 600 eV or four k-points moved r²SCAN's shifts by at most 0.01 eV, or 2% of their mean size. Between gases, such shifts were within about 5% of those of PySCF with all electrons, though each metal had only two or three gases. No larger cell was tried, and no second code has repeated a film.", "lab_check": "Against hydroxyls' measured O 1s shifts in eight crystalline hydroxides and oxyhydroxides, r²SCAN's were 14% (0.16 eV) off on average, mostly too small, which passes our bar of 25%. LAK's and HSE06's were 12% off. In amorphous InGaZnO₄, ZnGa₂O₄ and ZnAl₂O₄, seven separations of O 1s from a metal's line, less the same in that metal's own oxide, were 92% (0.23 eV) off in r²SCAN, which misses that bar, though the sources themselves scatter by 0.1 to 0.3 eV. The shifts of metal–metal bonds in GaSe and InSe had the right sign and were 33% too small, but are too few for a test. No shift at a vacancy or a hydride was checked.", "series": "XPS shifts: oxygen vacancies in amorphous In–Ga–Zn oxide (In:Ga:Zn = 3:1:1)", "cell": {"name": "cell 3, site 71", "atoms_with_no_defect": "In42 Ga14 Zn14 O98", "side_Å": 13.0, "film's_density_g/cm³": 6.27}, "charge": "0", "metals_about_the_vacant_site_in_the_perfect_film": "In2GaZn", "atoms_within_4_Å_of_the_defect_or_described_below,_by_their_numbers_in_this_cell,_xyz_in_Å": "the vacant site: 0.00 0.00 0.00; In 30: 1.35 0.21 0.46; Ga 48: -0.40 0.22 -1.63; Zn 60: -1.08 -2.15 0.52; In 23: -1.21 1.37 1.74; O 143: -1.88 -0.67 1.59; O 96: 0.78 1.03 2.36; O 108: -2.20 0.70 -1.48; O 150: -0.83 2.77 0.20; O 158: -0.53 -1.47 -2.51; O 164: 2.07 -1.59 1.50; O 112: 2.27 2.11 -0.07; O 165: 0.36 -3.09 -0.25; O 102: 2.93 -0.58 -1.08; O 87: 0.60 1.17 -2.93; In 7: -3.64 -0.26 -0.11; O 81: -2.90 -2.26 -0.35; In 32: 0.81 3.51 -0.86; In 5: 2.59 -2.65 -0.28; O 127: -3.40 1.64 0.86", "atoms": [{"line": "O 1s of atom 143", "is": "the most changed O within 4 Å", "neighbours_(and_how_many_O_each_metal_has)": "Ga at 1.92 Å (4 O), Zn at 1.99 Å (4 O), In at 2.15 Å (5 O), In at 2.48 Å (6 O)", "from_the_defect_Å": 2.55, "in_the_perfect_film": "Ga at 1.87 Å (4 O), Zn at 1.99 Å (4 O), In at 2.14 Å (6 O), In at 2.54 Å (6 O)", "moved_from_there_Å": 0.19, "initial-state_shift_in_r²SCAN_eV": 0.33, "of_which_the_change_from_the_perfect_film_eV": 0.56, "shift_with_the_hole_eV": {"r²SCAN": 0.27, "LAK": 0.27, "HSE06": 0.24}}, {"line": "In 3d of atom 30", "is": "a metal with a share of the trapped electrons", "neighbours": "O at 2.14, 2.17, 2.20 and 2.34 Å; nearest metal Ga at 2.73 Å", "from_the_defect_Å": 1.45, "in_the_perfect_film": "O at 2.09, 2.10, 2.17, 2.20, 2.23 and 2.31 Å; nearest metal In at 3.14 Å", "moved_from_there_Å": 0.73, "s_electrons_gained_in_r²SCAN": 0.14, "initial-state_shift_in_r²SCAN_eV": 0.28, "of_which_the_change_from_the_perfect_film_eV": 0.63, "shift_with_the_hole_eV": {"r²SCAN": -0.2, "LAK": -0.22, "HSE06": -0.24}}, {"line": "Ga 2p of atom 48", "is": "a metal with a share of the trapped electrons", "neighbours": "O at 1.87, 1.90 and 1.91 Å; nearest metal In at 2.73 Å", "from_the_defect_Å": 1.7, "in_the_perfect_film": "O at 1.84, 1.84, 1.87 and 1.89 Å; nearest metal Zn at 3.08 Å", "moved_from_there_Å": 0.16, "s_electrons_gained_in_r²SCAN": 0.07, "initial-state_shift_in_r²SCAN_eV": 0.06, "of_which_the_change_from_the_perfect_film_eV": 0.19, "shift_with_the_hole_eV": {"r²SCAN": -0.51, "LAK": -0.56, "HSE06": -0.51}}], "other_atoms_within_4_Å": {"columns": "the atom (and its neighbours), its distance from the defect in Å, its initial-state shift in r²SCAN, and the change in that from the perfect film, in eV", "rows": ["Zn 60 (4 O) 2.47 0.58 0.53", "In 23 (5 O, was 6 O) 2.52 -0.01 0.32", "O 96 (In3) 2.69 -0.30 0.19", "O 108 (In2GaZn, was InGaZn) 2.74 -0.35 0.06", "O 150 (In3) 2.90 -0.12 0.12", "O 158 (InGa2) 2.95 0.16 -0.02", "O 164 (In4) 3.01 0.17 0.10", "O 112 (In3Zn) 3.10 -0.05 -0.07", "O 165 (In2Zn2) 3.12 0.17 0.18", "O 102 (In4) 3.17 -0.22 -0.04", "O 87 (In2Ga) 3.21 -0.02 -0.29", "In 7 (6 O) 3.65 0.05 -0.03", "O 81 (In2GaZn) 3.69 0.33 0.10", "In 32 (5 O) 3.70 0.18 -0.01", "In 5 (6 O) 3.71 -0.03 0.04", "O 127 (In4) 3.87 0.18 0.34"]}, "initial-state_shifts_in_r²SCAN_of_the_cell's_97_O": {"mean_change_from_the_perfect_film_of_the_12_within_4_Å_eV": 0.1, "greatest_eV": {"here": 0.97, "at_the_same_sites_in_the_perfect_film": 0.94}, "number_over_+0.8_eV": {"here": 3, "at_the_same_sites_in_the_perfect_film": 3}}, "mean_seconds_for_one_hole_on_16_vCPUs,_with_the_last_two_starting_from_r²SCAN's_orbitals": {"the start in PBEsol": 230, "r²SCAN": 391, "LAK": 521, "HSE06": 2402}, "run_times": ["r²SCAN ground state, with core levels and field gradients, in VASP, 2 runs (167 to 168 atoms): 531 to 578 s each on 16 vCPUs (Intel Xeon).", "single points with a core hole in r²SCAN, then LAK, then HSE06, in VASP, 3 runs (167 atoms): 2,580 to 4,118 s each on 16 vCPUs (AMD EPYC, Intel Xeon).", "LAK ground state, with core levels and field gradients, in VASP (167 atoms): 790 s on 16 vCPUs (Intel Xeon).", "HSE06 ground state, with core levels and field gradients, in VASP (167 atoms): 3,466 s on 16 vCPUs (AMD EPYC)."]}